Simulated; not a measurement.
{"material": "amorphous Al₅₀Hf₅₀ oxide", "nominal_atomic_percent": {"Al": 18.18, "Hf": 18.18, "O": 63.64}, "how_its_cells_were_made": "The learned potential PET-MAD-S 1.6 cooled 6 melts of about 99 atoms (starting temperature 4000 to 4500 K) at 88 to 98 K/ps, with its pressure corrected to DFT's, to 45% of their starting temperature, and then to 300 K in a few ps. VASP, in r²SCAN+rVV10 without spin, then relaxed each glass's atoms and volume at 0 K. Springs kept the hot anions from pairing. So fast a quench leaves more disorder than a real glass has, and the composition may really crystallise or unmix.", "cells": 6, "density": {"method": "The volume that VASP's r²SCAN+rVV10 gave after the learned potential's quench.", "known_error": "It was 4% from the measured density (root mean square) in 45 oxide glasses and dense films.", "g_per_cm3": 6.9}, "thermal_conductivity": {"method": "Calculated by the harmonic theory of Allen and Feldman, in r²SCAN+rVV10 without spin, by our plane-wave PAW DFT code. That relaxed each cell's atoms again at its volume, to 0.003 eV/Å, and found its force constants by perturbation theory, at 500 eV and Γ. They were interpolated to 4×4×4 wavevectors, with the long-ranged forces of the Born charges. A mode's diffusivity sums its couplings to the others by the heat flux, and we gave that sum's delta function a Gaussian's standard deviation of 1.3 to 1.4 meV, which is four spacings of the lower half of the modes. The modes have Bose–Einstein statistics, and the structure is frozen at every temperature. Anharmonicity, the long free paths of sound waves, any electrons' heat and a film's interfaces are left out.", "known_error": "It usually reads low, and it failed its check on films. For about 55 bulk oxide glasses at room temperature, it gave a median 0.8 of the measured value, and 0.65 to 1.1 for eight in ten. About a quarter of those were measured as diffusivities, which we multiplied by our own heat capacities. For 19 oxide and nitride films the median was 0.8 too, but that range was 0.5 to 1.6, and it predicted the changes between one laboratory's films no better than assuming none. In–Zn and In–Ga–Zn oxides read 0.45 to 0.75, and no oxide of Hf or Zr could be checked. Other temperatures are nearly unchecked, and the cold values can be much lower still, as Si₃N₄'s was at 100 K.", "numerical_tests": "In tests on three to fourteen oxide cells each, other k-points, a higher cutoff or HSE06 moved the value at 300 K by under 2%. Twice the atoms moved Al₂O₃'s by 2%, and SiO₂'s by −1 ± 8%. VASP's force constants, with our own sum, agreed within 3% in two cells.", "at_300_k_w_per_m_k": 0.91, "its_standard_error_over_the_cells": 0.01, "by_cell_at_300_k_w_per_m_k": {"1": 0.874, "2": 0.889, "3": 0.898, "4": 0.917, "5": 0.939, "6": 0.941}, "thermal_diffusivity_at_300_k_mm2_per_s": 0.357, "by_temperature_w_per_m_k": {"100 K": 0.377, "150 K": 0.562, "200 K": 0.711, "250 K": 0.825, "300 K": 0.91, "400 K": 1.02, "500 K": 1.08, "600 K": 1.12}}, "minimum_thermal_conductivity": {"method": "Cahill and Pohl's formula, for comparison, with the speeds of sound from Voigt's averages of VASP's r²SCAN+rVV10 elastic constants. For those a learned potential proposed how the ions follow a strain.", "known_error": "For about 75 oxides and nitrides, the value at 300 K was a median 1.0 times the measured one, and 0.7 to 1.6 for eight in ten. Such cells' Young's moduli average about a fifth under the measured ones, so the speeds are probably a tenth low.", "longitudinal_and_transverse_speeds_km_per_s": [5.72, 3.04], "at_300_k_w_per_m_k": 1.1, "at_high_temperature_w_per_m_k": 1.3}, "thermodynamics": {"method": "Our harmonic sums over the same r²SCAN+rVV10 modes of our DFT code, at constant volume.", "known_error": "They weren't checked against measurements. They leave out anharmonicity, expansion, the glass transition and the configurational entropy.", "heat_capacity_j_per_g_k": {"100 K": 0.133, "150 K": 0.211, "200 K": 0.277, "250 K": 0.329, "300 K": 0.369, "400 K": 0.422, "500 K": 0.454, "600 K": 0.473}, "vibrational_entropy_at_300_k_j_per_k_and_mole_of_atoms": 16.9, "zero_point_energy_mev_per_atom": 78.4}, "vibrations": {"method": "Our sums over the same harmonic r²SCAN+rVV10 modes and Allen–Feldman diffusivities of our DFT code, with the cells pooled. A participation ratio is 1 where all atoms share a mode's energy equally.", "known_error": "They weren't checked against measurements. In four cells of various glasses, VASP's wavenumbers agreed within about 5 cm⁻¹ (root mean square). So small a cell describes the lowest band poorly, and overstates a localised mode's participation ratio.", "columns": ["per cent of the modes", "their mean diffusivity in mm²/s", "per cent of the conductivity at 300 K", "their mean participation ratio at Γ", "per cent of the infrared intensity at Γ, by the Born charges of every cell"], "by_wavenumber_per_cm": {"0 to 50": [0.9, 1.144, 4.2, 0.14, 0.0], "50 to 100": [5.8, 0.494, 11.3, 0.17, 0.6], "100 to 150": [7.7, 0.367, 11.0, 0.2, 1.1], "150 to 200": [7.0, 0.352, 9.3, 0.32, 2.4], "200 to 250": [6.9, 0.338, 8.4, 0.42, 4.7], "250 to 300": [7.1, 0.352, 8.5, 0.42, 6.1], "300 to 350": [7.2, 0.355, 8.3, 0.42, 7.4], "350 to 400": [6.9, 0.361, 7.7, 0.42, 8.7], "400 to 450": [6.7, 0.345, 6.6, 0.4, 9.4], "450 to 500": [6.7, 0.328, 5.8, 0.38, 8.3], "500 to 550": [6.5, 0.319, 5.0, 0.36, 9.9], "550 to 600": [6.0, 0.295, 3.9, 0.35, 10.7], "600 to 650": [4.9, 0.288, 2.8, 0.32, 8.9], "650 to 700": [4.4, 0.291, 2.3, 0.3, 5.5], "700 to 750": [4.2, 0.269, 1.8, 0.28, 5.2], "750 to 800": [4.2, 0.254, 1.5, 0.24, 4.3], "800 to 850": [3.5, 0.244, 1.1, 0.18, 3.4], "850 to 900": [2.2, 0.218, 0.5, 0.13, 2.2], "900 to 950": [0.7, 0.122, 0.1, 0.08, 0.7], "950 to 1000": [0.3, 0.05, 0.0, 0.02, 0.5]}}, "dielectric_response": {"method": "Perturbation theory in r²SCAN+rVV10 by our DFT code, on a shifted 2×2×2 mesh, with the ions' part from the harmonic modes at Γ. One soft mode can dominate that part in a cell, so these are medians over every cell.", "known_error": "These weren't themselves checked against measurements. In 356 oxide cells both constants were a median 2% above those of a method in VASP, whose static constant erred by about 25% against measured oxides. That one was 1.6 to 1.8 times too high for five of nine films with much La or Zr, and only 0.4 to 0.6 of the four highest measured constants, those of Nb₂O₅, SrTa₂O₆, LaLuO₃ and a bismuth borate.", "electronic_dielectric_constant": 3.71, "static_dielectric_constant": 13.8, "mean_born_charges_e": {"Al": 2.96, "Hf": 4.76, "O": -2.21}}, "run_times": ["r²SCAN+rVV10 relaxation, perturbation theory with a field and Allen–Feldman sums in our DFT code, 6 runs (99 atoms): 515 to 659 s each on 16 vCPUs (AMD EPYC)."]}